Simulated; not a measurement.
{"formula": "InGa2Al2", "space_group": "P4/mbm", "property": "orbital make-up of the electronic states", "method": {"name": "r²SCAN, with Löwdin's projections of the states", "program": "our DFT code", "known_error": "In our tests on 61 crystals, our DFT code and VASP agreed within 0.05 eV on a centre and 1 point on a share nine times in ten, but another choice of orbitals often changes a share by 10 to 60% of itself, and typically moves a centre by 0.1 eV, or by 0.3 for an early metal's d and 0.7 for a metal's p."}, "notes": ["Our DFT code projects the states on free atoms' orbitals, made orthogonal by Löwdin's method, and our own script averages over energy, so counts and shares are approximate.", "A shell's centre is the mean energy of the middle 80% of its filled states, over all its element's atoms, and its marks are the means around their 10% and 90% points. Its count includes its share of the bonds, so a formally empty shell has one too.", "Energies are from the Fermi level, and states are counted down to −17 eV. A shell may have gaps between its marks, so its centre is a mean and needn't be a level. Weight in a distant band can pull a mark far out, and the centre too.", "Densities of states are of both spins, and are converged to about 5%, except beside narrow peaks and in dips. Those at the Fermi level are averaged over about 0.1 eV, so beside a steep edge they take in its tail.", "The rest of the states lies in shells that aren't named, such as most elements' outer s, or in no orbital, as between the atoms.", "These states are calculated without spin–orbit coupling, which would split In 5p."], "structure": {"cell": {"a": 8.075, "c": 2.908}, "sites": [["In", "2a", 0, 0, 0], ["Ga", "4h", 0.1638, 0.6638, 0.5], ["Al", "4g", 0.3692, 0.8692, 0]], "relaxed_in": "r²SCAN", "starting_structure": "a calculated one from the Alexandria database"}, "values": {"filled_shells": {"In 5s": {"electrons_per_atom": 1.2, "centre_eV": -4.5, "lower_mark_eV": -8.6, "upper_mark_eV": -1.1}, "In 5p": {"electrons_per_atom": 1.6, "centre_eV": -3.86, "lower_mark_eV": -9.1, "upper_mark_eV": -0.6}, "Ga 4s": {"electrons_per_atom": 1.2, "centre_eV": -5.56, "lower_mark_eV": -10.0, "upper_mark_eV": -1.2}, "Ga 4p": {"electrons_per_atom": 2.0, "centre_eV": -4.11, "lower_mark_eV": -8.6, "upper_mark_eV": -0.8}, "Al 3p": {"electrons_per_atom": 1.9, "centre_eV": -4.48, "lower_mark_eV": -9.3, "upper_mark_eV": -0.8}}, "states_at_the_fermi_level_per_eV_per_atom": 0.39, "mean_states_per_eV_per_atom_in_ranges_from_the_fermi_level": {"−1.5 to 0 eV": 0.38, "−0.3 to 0 eV": 0.33, "0 to 0.3 eV": 0.37, "0 to 1.5 eV": 0.4}, "shares_at_the_fermi_level_percent": {"Al 3p": 28, "Ga 4p": 25, "In 5p": 17, "Ga 4s": 11, "In 5s": 5, "the rest": 14}, "states_at_the_fermi_level_per_eV_per_atom_of_its_element": {"In 5s": 0.098, "In 5p": 0.33, "Ga 4s": 0.11, "Ga 4p": 0.25, "Al 3p": 0.27}}, "ground_state": {"method": "r²SCAN", "program": "our DFT code", "energy_above_hull_meV_per_atom": 110, "magnetic_order": "none"}, "notes_on_the_results": {"notes": ["Within 1.5 eV of the Fermi level the density of states, per eV and atom and averaged over about 0.1 eV, is highest (0.46) at +0.85 eV. Within 1.5 eV of the Fermi level it is lowest (0.32) at −0.25 eV."]}, "run_times": {"this_property": ["Our DFT code, r²SCAN single point with density of states (10 atoms, 300 k-points, 1,472-point k-mesh for the density of states): 23 s on 16 vCPUs (Intel Xeon)."]}}